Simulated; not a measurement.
{"formula": "NbV2B6", "space_group": "P6/mmm", "property": "orbital make-up of the electronic states", "method": {"name": "r²SCAN, with Löwdin's projections of the states", "program": "our DFT code", "known_error": "In our tests on 61 crystals, our DFT code and VASP agreed within 0.05 eV on a centre and 1 point on a share nine times in ten, but another choice of orbitals often changes a share by 10 to 60% of itself, and typically moves a centre by 0.1 eV, or by 0.3 for an early metal's d and 0.7 for a metal's p."}, "notes": ["Our DFT code projects the states on free atoms' orbitals, made orthogonal by Löwdin's method, and our own script averages over energy, so counts and shares are approximate.", "A shell's centre is the mean energy of the middle 80% of its filled states, over all its element's atoms, and its marks are the means around their 10% and 90% points. Its count includes its share of the bonds, so a formally empty shell has one too.", "Energies are from the Fermi level, and states are counted down to −17 eV. A shell may have gaps between its marks, so its centre is a mean and needn't be a level. Weight in a distant band can pull a mark far out, and the centre too.", "Densities of states are of both spins, and are converged to about 5%, except beside narrow peaks and in dips. Those at the Fermi level are averaged over about 0.1 eV, so beside a steep edge they take in its tail.", "The rest of the states lies in shells that aren't named, such as most elements' outer s, or in no orbital, as between the atoms. Most metals' empty p shells aren't projected on, so their neighbours' counts and shares take in part of that weight."], "structure": {"cell": {"a": 5.249, "c": 3.135}, "sites": [["Nb", "1a", 0, 0, 0], ["V", "2c", "1/3", "2/3", 0], ["B", "6k", 0.338, 0, 0.5]], "relaxed_in": "r²SCAN", "starting_structure": "a calculated one from the Alexandria database"}, "values": {"filled_shells": {"Nb 4d": {"electrons_per_atom": 4.2, "centre_eV": -4.94, "lower_mark_eV": -10.5, "upper_mark_eV": -1.2}, "V 3d": {"electrons_per_atom": 3.9, "centre_eV": -3.19, "lower_mark_eV": -7.7, "upper_mark_eV": -0.4}, "B 2p": {"electrons_per_atom": 2.5, "centre_eV": -6.24, "lower_mark_eV": -11.0, "upper_mark_eV": -3.4}}, "states_at_the_fermi_level_per_eV_per_atom": 0.41, "mean_states_per_eV_per_atom_in_ranges_from_the_fermi_level": {"−1.5 to 0 eV": 0.23, "−0.3 to 0 eV": 0.33, "0 to 0.3 eV": 0.44, "0 to 1.5 eV": 0.6}, "shares_at_the_fermi_level_percent": {"V 3d": 72, "B 2p": 14, "Nb 4d": 13, "the rest": 2}, "states_at_the_fermi_level_per_eV_per_atom_of_its_element": {"Nb 4d": 0.48, "V 3d": 1.33, "B 2p": 0.085}}, "ground_state": {"method": "r²SCAN", "program": "our DFT code", "energy_above_hull_meV_per_atom": 32, "magnetic_order": "none"}, "notes_on_the_results": {"notes": ["Within 1.5 eV of the Fermi level the density of states, per eV and atom and averaged over about 0.1 eV, is highest (0.79) at +0.80 eV. Within 1.5 eV of the Fermi level it is lowest (0.085) at the lower end of that range."]}, "run_times": {"this_property": ["Our DFT code, r²SCAN single point with density of states (9 atoms, 704 k-points, 4,725-point k-mesh for the density of states): 20 s on 4 vCPUs (AMD EPYC)."]}}